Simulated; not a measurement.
{"formula": "Ta4BTe5", "space_group": "C2/m", "property": "Bader charges", "method": {"name": "r²SCAN, with Bader's analysis of the density", "program": "our DFT code", "known_error": "In our tests on over 100 crystals, our DFT code's and VASP's mean charges of an element differed by 0.01 e in the median, and by about 0.3 e at most, in perchlorates, where our DFT code's match a calculation with all the electrons."}, "notes": ["Sites are numbered by element in the order of the structure's list, and are given only where an element's atoms differ by 0.05 e or more.", "A Bader charge is not an oxidation state: in a salt it's usually smaller, and in an alloy it also counts how the atoms share the space.", "Our own script averages the atoms' charges, and gives any maximum of the density on a bond between two like atoms of a non-metal or metalloid to those atoms.", "Electrons between the atoms, as in an electride, count as an atom's unless the density has a maximum there.", "The values leave out spin–orbit coupling."], "values": {"mean_charges_e": {"Ta": 1.33, "B": -1.86, "Te": -0.69}, "charges_of_unlike_sites_e": {"Ta1": 1.3, "Ta2": 1.36, "Te1": -0.78, "Te2": -0.7, "Te3": -0.64}, "mean_basin_volumes_Å3": {"Ta": 14.9, "B": 13.0, "Te": 31.7}}, "structure": {"cell": {"a": 17.047, "b": 3.593, "c": 7.75, "beta": 103.13}, "sites": [["Ta", "4i", 0.1309, 0, 0.0671], ["Ta", "4i", 0.497, 0, 0.1879], ["B", "2a", 0, 0, 0], ["Te", "2c", 0, 0, 0.5], ["Te", "4i", 0.3285, 0, 0.1723], ["Te", "4i", 0.3396, 0, 0.6553]], "relaxed_in": "r²SCAN", "starting_structure": "a calculated one from the Alexandria database"}, "ground_state": {"method": "r²SCAN", "program": "our DFT code", "energy_above_hull_meV_per_atom": 41, "magnetic_order": "none"}, "run_times": {"this_property": ["Our DFT code, r²SCAN single point with Bader charges (10 atoms, 450 k-points): 25 s on 16 vCPUs (AMD EPYC)."]}}